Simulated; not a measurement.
{"defect": "In in place of Al", "place": "1.4 Å into the amorphous Al₂O₃ from interface 1, amorphous InGaZnO₄ under amorphous Al₂O₃", "stack": "amorphous Al₂O₃ on amorphous InGaZnO₄", "series": ["In on the Al site of amorphous Al₂O₃ in a stack of amorphous Al₂O₃ on amorphous InGaZnO₄, by its depth at interface 1, amorphous InGaZnO₄ under amorphous Al₂O₃"], "model": "The clean cell has 270 atoms and is 11.0 × 11.0 Å in the plane. It repeats 14 Å of amorphous InGaZnO₄ and 11 Å of amorphous Al₂O₃, with no vacuum. The periodic stack has 14 Å of amorphous InGaZnO₄ and 11 Å of amorphous Al₂O₃, with two abrupt interfaces and no hydrogen. Both glasses were melted and quenched together, with walls to keep their cations from mixing, on the learned potential NEP89, and then annealed on the learned potential PET-MAD, while a restraint kept the layers from polarising along the normal. This one was chosen from 8 that r²SCAN relaxed, by their energies, gaps, built-in fields and odd coordinations. r²SCAN aged it by keeping whichever of 630 local disturbances lowered it, and relaxed its atoms and its period at a fixed area. The disorder of so small a cell leaves a built-in field of about 0.4 V/nm in the amorphous InGaZnO₄, in r²SCAN. It is one model of many possible local structures.", "method": "Plane-wave PAW DFT in our DFT code, with waves that fade out about a cutoff of 510 eV and end at 561, the one k-point (¼, ¼, ¼) and 0.01 eV of Gaussian smearing. The meta-GGA r²SCAN and the screened hybrid HSE06 each relaxed all the atoms, at a fixed lattice. The learned potential PET-MAD, which knows no charge, relaxed 50 starts near this site and proposed 16 forms. Rough neutral single points, and then the relaxed states' orbitals, suggested which charges could be stable with the Fermi level between about 0.0 and 4.2 eV on HSE06's scale below. No charge past ±4 was tried, nor past ±2 in a cell that differs from the clean one only by an O atom or an added H. r²SCAN relaxed the likeliest forms, and some that were built by rule, with the charge 0 or −1. In each charge that it held, it also relaxed any new form among the lowest two that another learned potential found from those forms and 32 or more distortions. That search had two rounds, whose starts and forms are counted together, repeats included. The second had more and other distortions, and handed up to twice as many forms to r²SCAN. HSE06 relaxed the lowest of them and further starts, with the charge 0 or −1. Each charge's lowest state was then solved again, in every functional, with a free spin and a search for lower electronic states. A charge counts only if it stays at the defect. Its periodic images are removed by this study's own solution of Komsa and Pasquarello's model, with a Gaussian charge and a fitted dipole between layers of calculated permittivity, lined up at the far atoms. As a check, HSE06 relaxed each state again in a cell of twice the area, without that search. A layer's band edges are calculated apart, in the same functional on a k-mesh, and lined up by the potential at its inner atoms. They are the bulk material's, and lack a thin layer's confinement, though a monolayer's are those of the lone sheet. A crystal's have r²SCAN's shift from spin–orbit coupling, which nothing else has, and a glass's lie in the tails of its bands. No energy has vibrations or temperature.", "known_errors": "Against 10 measured levels of dangling bonds at Si and SiC under SiO₂, HSE06 was 0.58 eV off on average (28% of the gap). That failed our check, as it did no better between like cases than predicting no change. On Si its +1/0 levels were on average 0.31 eV too low (28%), and its 0/−1 levels 0.13 eV too high (12%). On SiC those of a C adatom over a second-layer C, which may not be the measured centre, were 2.01 eV too high (62%). Against 46 measured levels of main-group defects in bulk crystals, placed in the middle of such stacks' channels, HSE06 gave a value for 43, and was 0.13 eV off on average (7% of the gap). That missed our marks, but beat predicting no change between like cases. Against 24 measured levels of transition metals placed likewise, HSE06 was 0.18 eV off on average (13% of the gap). That passed our check. Against 9 measured levels in insulators, which are less surely assigned, HSE06 gave a value for 7, and was 0.54 eV off on average (8% of the insulator's calculated gap), mostly too low. That missed our marks, but beat predicting no change between like cases. Against 36 measured valence offsets at insulators, HSE06 was 0.73 eV off on average (36% of their size), mostly too low. That missed our marks, but beat predicting no change between like cases. HSE06's isotropic hyperfine couplings were a median of 22% from 9 measured ones. That missed our marks, but beat predicting no change between like cases. This stack's HSE06 barrier for holes from amorphous InGaZnO₄ into amorphous Al₂O₃, as a mean over its interfaces, is 1.21 eV (127%) under one laboratory's measurement, and has the opposite sign, so which side's band edge is the higher is probably wrong here. A 4×4 k-mesh moved r²SCAN's formation energies of seven defects by up to 0.03 eV (about 1%) in a stack on Si that is 12 Å wide, and a Si vacancy's by 0.18 eV (about 5%) in one of 11 Å. The search for forms had one round unless the method says two, and it can miss a lower one, above all in a glass. After one round, a harder search put some charge over 0.1 eV lower in r²SCAN in 18 of 70 random defects, by 0.55 eV on average (19% of those formation energies) and up to 1.3. After two, a third round did so in 8 of 50 others, by 0.47 eV on average (23% of those formation energies) and up to 1.0. A state with fewer than two unpaired electrons had our DFT code's light search for lower electronic states, and its standard one lowered none of 180 such states. In 139 defects, VASP's r²SCAN levels on the same structures differed by 0.02 eV on average (0.8% of the first layer's HSE06 gap).", "notes": ["In charge 0 the atoms ended in different forms in HSE06 and r²SCAN, so part of their difference is one of structure.", "None of the other charges that were tried gave HSE06 a deep level in that range. This cell can't show a shallow level.", "The defect may have further levels in its own layer's wider gap, since a charge whose orbital lies in the bands of amorphous InGaZnO₄ can't be kept on it here.", "In HSE06 the valence band of amorphous Al₂O₃ reaches into the gap of amorphous InGaZnO₄, to 0.34 eV, so a level or a Fermi level under that lies in that band."], "conventions": "Edges, levels and orbitals count from each functional's own valence edge of amorphous InGaZnO₄, where that layer comes nearest to the defect. A formation energy has the Fermi level there, and exchanges atoms with tetragonal In and fcc Al. A solid element has its r²SCAN structure, a dense k-mesh, and no spin unless it's Cr, Mn, Fe, Co or Ni. A hybrid's energy for a metal is a doubtful zero, as the program often warned there of an unstable state, and its search lowered Co and Ni by 0.1 to 0.3 eV an atom. Atoms keep their numbers in the clean stack. The near atoms' places count from the defect's centre, with z across the layers. Each is at its periodic image nearest that, so a bond may cross the cell's edge. An IAO charge is an atom's charge in our DFT code's intrinsic atomic orbitals.", "the_site_in_the_clean_stack_in_HSE06": {"atoms": [{"atom": "Al182", "bonds_angstrom": ["O 1.789", "O 1.789", "O 1.798", "O 1.838"], "bond_angles_degrees": [81.8, 94.8, 109.3, 115.0, 129.5, 130.7], "iao_charge": 1.38}]}, "band_edges_eV": {"HSE06": {"amorphous InGaZnO₄": {"valence": 0.0, "conduction": 2.62}, "amorphous Al₂O₃": {"valence": 0.34, "conduction": 5.78}}, "HISS": {"amorphous InGaZnO₄": {"valence": 0.0, "conduction": 3.55}, "amorphous Al₂O₃": {"valence": 0.27, "conduction": 6.78}}, "TASK": {"amorphous InGaZnO₄": {"valence": 0.0, "conduction": 2.47}, "amorphous Al₂O₃": {"valence": 0.24, "conduction": 6.35}}, "r²SCAN": {"amorphous InGaZnO₄": {"valence": 0.0, "conduction": 1.51}, "amorphous Al₂O₃": {"valence": 0.31, "conduction": 4.68}}}, "lowest held charges as the Fermi level rises through the gap of amorphous InGaZnO₄": {"HSE06": ["0"], "HISS": ["0"], "TASK": ["0"], "r²SCAN": ["0"]}, "charge_states": [{"charge": "0", "formation_energy_eV": {"HSE06": 3.98, "HISS": 4.14, "r²SCAN": 3.74}, "in_HSE06": {"net_spin_moment_mu_B": 0, "atoms": [{"atom": "In271", "bonds_angstrom": {"O113": 1.996, "O62": 2.014, "O210": 2.093, "O115": 2.199}, "bond_angles_degrees": [73.6, 90.6, 107.8, 110.4, 110.9, 156.8], "iao_charge": 1.35}, {"atom": "In22", "bonds_angstrom": {"O231": 2.056, "O203": 2.084, "O131": 2.149, "O64": 2.174, "O77": 2.198}, "iao_charge": 1.25, "iao_charge_in_the_clean_stack": 1.23}, {"atom": "O65", "bonds_angstrom": {"Ga19": 1.816, "Zn46": 1.978, "In35": 2.262}, "bond_angles_degrees": [98.7, 122.7, 138.4], "iao_charge": -0.98, "iao_charge_in_the_clean_stack": -0.95}, {"atom": "In25", "bonds_angstrom": {"O225": 2.088, "O106": 2.089, "O229": 2.176, "O122": 2.213}, "bond_angles_degrees": [79.0, 87.2, 90.8, 117.0, 117.6, 123.8], "iao_charge": 1.32, "iao_charge_in_the_clean_stack": 1.31}, {"atom": "O117", "bonds_angstrom": {"Ga8": 1.862, "In39": 2.171, "In31": 2.322}, "bond_angles_degrees": [87.7, 111.0, 131.6], "iao_charge": -0.83, "iao_charge_in_the_clean_stack": -0.82}, {"atom": "In37", "bonds_angstrom": {"O203": 2.054, "O242": 2.113, "O261": 2.126, "O68": 2.203, "O218": 2.479}, "iao_charge": 1.2, "iao_charge_in_the_clean_stack": 1.18}, {"atom": "O100", "bonds_angstrom": {"Ga15": 1.82, "Zn57": 2.026, "Zn45": 2.064}, "bond_angles_degrees": [97.9, 101.4, 138.9], "iao_charge": -1.05, "iao_charge_in_the_clean_stack": -1.0}, {"atom": "In39", "bonds_angstrom": {"O102": 2.077, "O218": 2.102, "O70": 2.12, "O117": 2.171, "O261": 2.188}, "iao_charge": 1.23, "iao_charge_in_the_clean_stack": 1.25}], "new_bonds_angstrom": {"In21–O72": 2.39, "In37–O218": 2.48, "In39–O117": 2.17, "Zn44–O104": 2.28, "O62–In271": 2.01, "O98–Al164": 1.81, "O113–In271": 2.0, "O115–In271": 2.2, "Al157–O215": 1.88, "Al174–O215": 1.91, "O210–In271": 2.09}, "broken_bonds_angstrom": {"In22–O65": 3.0, "In25–O117": 2.66, "In37–O100": 2.77, "In39–O72": 3.14, "O98–Al157": 4.22, "O98–Al174": 3.89, "Al164–O215": 4.31}, "largest_move_of_a_host_atom_angstrom": {"within 5 Å": 2.54, "beyond": 0.58}, "included_correction_for_periodic_images_eV": 0.0, "near_atoms_angstrom": {"In271": [0.0, 0.0, 0.0], "O113": [1.64, 1.14, -0.09], "O62": [-1.63, -0.95, -0.7], "O210": [0.07, -1.29, 1.65], "O115": [-0.61, 2.02, 0.63], "O134": [0.55, -2.4, -0.7], "O84": [-0.41, 1.28, -2.23], "O215": [-2.2, 0.0, 1.79], "Al146": [1.03, 2.74, 0.41], "Al179": [-1.18, -2.43, -1.59], "Al192": [-3.06, -0.67, 0.31], "Al157": [-2.21, 1.82, 1.34], "Al171": [0.87, -2.85, 1.14], "Al169": [3.01, 0.7, -1.08], "Al154": [-1.58, -2.05, 2.05], "O260": [-3.08, 1.22, -0.35], "Ga14": [-2.05, 2.03, -1.74], "O225": [0.79, 3.66, -1.13], "O106": [-0.92, -4.27, -1.79], "O229": [1.66, -4.48, 0.94], "O122": [-0.87, 4.89, 0.66], "In31": [0.4, -3.36, -3.95], "O102": [0.85, 2.92, -4.33], "In25": [0.6, -5.29, -0.78], "O117": [1.34, -5.39, -3.33], "Ga8": [3.07, -5.16, -2.7], "O70": [-0.85, -4.65, -4.96], "In39": [0.57, 4.79, -5.19], "O218": [2.12, -5.45, -6.38], "O261": [-0.39, 4.96, -7.14], "O242": [0.95, -3.89, -8.51], "In37": [1.16, 5.0, -8.59], "O68": [3.21, 4.23, -8.87], "O203": [0.13, 3.72, -9.81], "Zn57": [2.32, -3.61, -10.01], "O64": [-2.11, 5.48, -9.55], "Zn46": [-1.93, 4.82, 10.61], "O231": [-2.62, 3.03, -11.27], "In22": [-1.18, 4.49, -11.24], "O100": [1.31, -4.95, -11.15], "Zn45": [0.05, -3.61, -12.09], "O131": [-1.64, -4.49, -11.8], "O77": [0.08, 4.07, 12.64], "In35": [-4.4, 3.48, -12.22], "O65": [-3.15, 4.9, 12.17], "Ga15": [1.65, 4.87, -12.49], "Ga19": [-2.97, -4.34, 12.57]}}, "change of HSE06's formation energy in a cell of twice the area, eV": -0.02, "higher_forms_without_the_electronic_search": {"r²SCAN": [{"eV_higher": 0.05, "net_spin_moment_mu_B": 0, "new_bonds_angstrom": {"Ga14–O115": 1.99, "O62–In271": 2.03, "O113–In271": 2.0, "O115–In271": 2.48, "O134–In271": 2.26, "Al146–O213": 2.2, "O210–In271": 2.12}, "broken_bonds_angstrom": {"Ga14–O138": 2.89}}]}}], "to_add_to_HSE06's_formation_energies_eV": {"with Al from amorphous Al₂O₃ that is in equilibrium with the element O": -7.49}, "charges_tried_and_not_held": {"HSE06": {"−1": "an electron lay in the stack's own empty states, wholly or in part"}, "r²SCAN": {"−1": "an electron lay in the stack's own empty states, wholly or in part"}}, "agreement_of_the_functionals": {"formation_energies_of_one_sign": "1 of 1"}, "run_times": ["r²SCAN relaxation in our DFT code, 10 runs (270 atoms): 71 to 606 s each on 16 vCPUs (AMD EPYC, AMD EPYC 9755, Intel Xeon, Intel Xeon 6975P-C).", "search of the defect's forms with the learned potential PET-MAD, 2 runs (270 atoms): 237 to 326 s each on 16 vCPUs (Intel Xeon).", "r²SCAN single point with a search for lower states in our DFT code, 2 runs (270 atoms): 135 to 151 s each on 16 vCPUs (AMD EPYC).", "r²SCAN rough single points on the proposed forms in our DFT code, 2 runs (270 atoms): 279 to 750 s each on 16 vCPUs (Intel Xeon).", "relaxations with a learned potential, and not DFT, 2 runs (270 atoms): 8 to 16 s each on one shared H100.", "HSE06 relaxation in our DFT code (270 atoms): 19 s on one H200.", "HSE06 single point with a search for lower states in our DFT code (270 atoms): 35 s on one H200.", "HSE06 relaxation in our DFT code, 2 runs (270 atoms): 527 to 540 s each on 16 vCPUs (AMD EPYC).", "HSE06 relaxation in our DFT code (270 atoms): 35 s on one H100.", "HSE06 single point with a search for lower states in our DFT code (270 atoms): 1,409 s on 32 vCPUs (AMD EPYC).", "HISS single point with a search for lower states in our DFT code (270 atoms): 3,290 s on 32 vCPUs (Intel Xeon).", "HISS single point with a search for lower states in our DFT code (270 atoms): 63 s on one H100.", "TASK single point with a search for lower states in our DFT code, 2 runs (270 atoms): 129 to 175 s each on 16 vCPUs (AMD EPYC).", "HSE06 relaxation in our DFT code, 2 runs (540 atoms): 555 to 981 s each on 60 vCPUs (AMD EPYC, Intel Xeon)."]}